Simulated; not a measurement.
{"formula": "Y8Te4SeS3", "space_group": "R-3m", "property": "optical response and colour of a metal", "method": {"name": "r²SCAN+rVV10", "program": "dft", "known_error": "In our tests on 21 metals, its reflectance near 633 nm missed the measured one by 4 percentage points in the median, but by 19 to 28 in copper, TiN and AuAl₂, and in an earlier test by 38 in VN."}, "notes": ["The spectrum is that of independent particles, without local fields or spin–orbit coupling. The free electrons' damping isn't calculated, but taken as 0.1 eV. The transitions between bands are smeared by 0.1 eV, and their lifetimes, which would smooth peaks and dips, are left out.", "A reflectance is a flat surface's at normal incidence, and the colour is that of its mirror reflection in daylight. They and ε are means over polarisations. The film is free-standing and has that mean ε, and the sunlight is AM1.5G. The sphere is far smaller than the wavelength, and a value for a range is a mean over photon energy.", "The lowest plasmon is taken as the first energy at which ε₁ rises through zero with an ε₂ under 2, or under 5 if that zero is sharp. The strongest peak of energy loss can lie far higher. Over 8 eV ε₁ often grazes zero, so the plasmon can be many eV wide, and another zero could have counted. Its energy hasn't been tested against measurement."], "structure": {"cell": {"a": 8.201, "c": 20.742}, "sites": [["Y", "6c", 0, 0, 0.2342], ["Y", "18h", 0.1617, 0.8383, 0.0981], ["Te", "3a", 0, 0, 0], ["Te", "9e", 0.5, 0, 0], ["Se", "3b", 0, 0, 0.5], ["S", "9d", 0.5, 0, 0.5]], "relaxed_in": "r²SCAN+rVV10", "starting_structure": "a calculated one from the Alexandria database"}, "values": {"unscreened_plasma_energy_of_free_electrons_eV": 2.26, "least_unscreened_plasma_energy_over_polarisations_eV": 1.29, "polarisation_of_plasmon_and_onset": "across c", "lowest_plasmon_eV": 16.69, "interband_onset_eV": null, "reflectance_percent": {"450 nm": 27, "550 nm": 41, "633 nm": 47, "650 nm": 47}, "permittivity_at_633_nm": {"ε1": 0.2, "ε2": 14}, "interband_ε2": {"0.5 eV": 67, "0.75 eV": 37, "1 eV": 17, "1.25 eV": 10, "1.5 eV": 9.0, "2 eV": 13, "3 eV": 4.4, "5 eV": 7.5}, "colour_CIELAB": {"L*": 71, "a*": 1, "b*": 18, "C*": 18}, "sunlight_absorbed_by_an_opaque_piece_percent": 49, "daylight_through_a_10_nm_film_percent": 43, "width_of_hyperbolic_range_eV": 0.8, "absorption_of_a_small_sphere_in_water_um2_per_um3": {"400 to 700 nm": 28, "700 to 1350 nm": 8.8}, "mean_interband_ε2_from_800_to_2500_nm": 25}, "ground_state": {"method": "r²SCAN+rVV10", "program": "dft", "energy_above_hull_meV_per_atom": 40, "magnetic_order": "none"}, "notes_on_the_results": {"notes": ["The free electrons' plasma energy is 2.26 eV (2.6 across c and 1.3 along c). The plasmon is given for light polarised across c, where the crystal conducts best. That polarisation's ε₁ first rises through zero at 2.46 eV, but with an ε₂ of 4.4 that is too damped to count as a plasmon. With such a loss a zero counts only if its width is under a fifth of its energy, and this one's width is 2.16 eV. The lowest zero that is sharp, or has little loss, is the plasmon at 16.69 eV.", "Up to 8 eV, the mean ε₂ of the transitions between bands has local peaks of 14 at 1.9 eV and 7.9 at 5.6 eV. For light polarised across c, the ε₂ of the transitions between bands is already over 1 at 0.3 eV, the lowest energy that is looked at, so no onset is given. A clear window, in which it stays under 1 just above the plasmon, is looked for only where the plasmon lies under 5 eV.", "At 633 nm, by axis, ε is −1.8 + 6.3i across c and 4.2 + 29i along c. Depending on the polarisation, it reflects 42% across c and 58% along c, a contrast of 16 points.", "Between 0.5 and 5 eV, a small sphere of it in water absorbs with its most prominent peak at 2.52 eV, where its cross-section for each volume is 31 μm² per μm³ and ε is 0.24 + 4.2i for the polarisation that absorbs most. By 5 eV that cross-section has risen further, to 39. The sphere's plasmon needs ε₁ near −3.5 and a small ε₂.", "From 0.84 eV to 1.64 eV the crystal is hyperbolic: ε₁ is negative for one polarisation and positive for another, and in both larger in size than ε₂. The loss matters least at 1.28 eV, where ε is −15 + 11i across c and 20 + 9.0i along c. Its lower end is set by the negative ε₁, and just beyond it ε is −38 + 39i across c. Its upper end is set by the negative ε₁, and just beyond it ε is −5.5 + 5.7i across c."]}, "run_times": {"this_property": ["r²SCAN+rVV10 single point with independent-particle optics (16 atoms, 196 k-points, 245 bands, k·p interpolation between the k-points): 55 s on 16 vCPUs (Intel Xeon)."]}}